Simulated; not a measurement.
{"formula": "AgGeBO4", "space_group": "I-4", "property": "infrared spectrum", "method": {"name": "r²SCAN, from the harmonic vibrations at Γ and the Born charges", "program": "dft", "known_error": "In our tests of r²SCAN on 200 measured infrared and Raman lines of 41 crystals, half of the frequencies were within 1.6% and nine in ten within 7%, soft ones worst, but no intensity was compared with a measurement."}, "notes": ["By symmetry, the optical modes are 3A, seen in Raman spectra alone; and 5B + 5E, seen in both Raman and infrared spectra.", "Only a few kinds of bond are examined in naming a mode's motion, so it may also stretch others.", "The lines are at their harmonic, transverse frequencies. Stability away from Γ wasn't calculated. Intensities are areas, averaged over directions and for a mole of the formula as it's written. A relative one has the largest as 100, and is null where symmetry forbids the line. Brackets give the direction of the field that is absorbed. Only the main shares of the kinetic energy are given.", "The remaining notes are on the crystal's structure and ground state.", "r²SCAN puts Cu's and Ag's filled d levels too high, so such a compound's gap is typically 0.8 to 1.5 eV too narrow, and can close."], "structure": {"cell": {"a": 4.872, "c": 7.034}, "sites": [["Ag", "2a", 0, 0, 0], ["Ge", "2b", 0, 0, 0.5], ["B", "2c", 0, 0.5, 0.25], ["O", "8g", 0.1214, 0.2767, 0.3646]], "relaxed_in": "r²SCAN", "starting_structure": "a calculated one from the Open Quantum Materials Database"}, "values": {"infrared_active_lines": 10, "strongest_line_cm-1": 888, "its_intensity_km_per_mol": 2815, "total_intensity_km_per_mol": 5722, "highest_polar_longitudinal_frequency_cm-1": 1037, "lines": [{"frequency_cm-1": 102, "symmetry": "B (∥ c)", "relative_intensity": 0, "raman_active": true, "kinetic_energy": "Ag 57%, Ge 25%, O 16%"}, {"frequency_cm-1": 110, "symmetry": "E (⊥ c)", "relative_intensity": 2, "raman_active": true, "kinetic_energy": "O 47%, Ag 40%"}, {"frequency_cm-1": 208, "symmetry": "E (⊥ c)", "relative_intensity": 1, "raman_active": true, "kinetic_energy": "O 61%, Ge 21%, Ag 17%", "motion": "turns BO₄ groups"}, {"frequency_cm-1": 349, "symmetry": "B (∥ c)", "relative_intensity": 15, "raman_active": true, "kinetic_energy": "O 65%, Ge 35%"}, {"frequency_cm-1": 367, "symmetry": "A", "relative_intensity": null, "raman_active": true, "kinetic_energy": "O 100%", "motion": "bends BO₄ groups"}, {"frequency_cm-1": 440, "symmetry": "A", "relative_intensity": null, "raman_active": true, "kinetic_energy": "O 100%", "motion": "turns BO₄ groups"}, {"frequency_cm-1": 443, "symmetry": "E (⊥ c)", "relative_intensity": 28, "raman_active": true, "kinetic_energy": "O 63%, Ge 31%"}, {"frequency_cm-1": 522, "symmetry": "B (∥ c)", "relative_intensity": 0, "raman_active": true, "kinetic_energy": "O 98%", "motion": "bends BO₄ groups"}, {"frequency_cm-1": 726, "symmetry": "B (∥ c)", "relative_intensity": 0, "raman_active": true, "kinetic_energy": "O 50%, B 38%", "motion": "bends BO₄ groups"}, {"frequency_cm-1": 765, "symmetry": "E (⊥ c)", "relative_intensity": 6, "raman_active": true, "kinetic_energy": "O 57%, B 33%", "motion": "bends BO₄ groups"}, {"frequency_cm-1": 865, "symmetry": "B (∥ c)", "relative_intensity": 50, "raman_active": true, "kinetic_energy": "B 53%, O 46%", "motion": "stretches B–O antisymmetrically"}, {"frequency_cm-1": 888, "symmetry": "E (⊥ c)", "relative_intensity": 100, "raman_active": true, "kinetic_energy": "B 53%, O 46%", "motion": "stretches B–O antisymmetrically"}, {"frequency_cm-1": 960, "symmetry": "A", "relative_intensity": null, "raman_active": true, "kinetic_energy": "O 100%", "motion": "stretches B–O symmetrically"}]}, "ground_state": {"method": "r²SCAN", "program": "dft", "energy_above_hull_meV_per_atom": 47, "magnetic_order": "none"}, "notes_on_the_results": {"notes": ["The Born charges, as means over directions and each element's atoms, are 1.31 for Ag, 3.47 for Ge, 2.79 for B and −1.89 for O. A line's dipole needn't follow from the mean Born charges, since their principal values run from −2.91 to −1.12 for O."]}, "run_times": {"this_property": ["r²SCAN DFPT Γ-point phonons, permittivity and Born charges with their ground state (7 atoms, 6×6×6 k-mesh, further k-points of its own for the field's response): 24 s on 16 vCPUs (Intel Xeon)."]}}